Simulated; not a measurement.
{"formula": "BrCl", "space_group": "Cmcm", "property": "Seebeck coefficient against doping and temperature", "of": {"carriers": "holes"}, "method": {"name": "Boltzmann equation at a constant relaxation time, on HSE06's bands with spin–orbit coupling, as our own script fitted them to its levels and r²SCAN's", "program": "The DFT code and BoltzTraP2 26.3.1", "known_error": "In our only tests with gaps over 1 eV in r²SCAN, on three oxides and TiCoSb, whose gaps reach 2.2 eV, it fell short of all 14 measured coefficients, typically by a third."}, "notes": ["BoltzTraP2 interpolated the bands from 568 k-points that symmetry leaves distinct, and misses further points near the edges by about 1 meV.", "Each mass is that of one parabolic band with as many holes and the same conductivity or Seebeck coefficient.", "The values without an axis are for grains of all orientations side by side.", "While one sign of carrier conducts, the coefficient depends on how the relaxation time changes with energy, and not on its length. The second set of values has scattering in proportion to the density of states, which in doped crystals missed measurements by more, nearly always falling short, and sometimes had the wrong sign.", "Doping only moves the Fermi level in the static crystal's bands, which is crude at 10²¹ per cm³. Phonon drag and polarons are left out, and whether the crystal can be so doped or so heated isn't calculated.", "The remaining notes are on the crystal's structure and ground state.", "The gap of a halide in r²SCAN+rVV10 is typically 25 to 35% too narrow, by our tests."], "caution": "Some of these results are doubtful; see the notes after them.", "structure": {"cell": {"a": 6.391, "b": 4.568, "c": 7.703}, "sites": [["Br", "4a", 0, 0, 0], ["Cl", "4c", 0, 0.3131, 0.25]], "relaxed_in": "r²SCAN+rVV10", "starting_structure": "a calculated one from the Materials Project"}, "values": {"net_doping_per_cm3": [1e+18, 1e+19, 1e+20, 1e+21], "seebeck_coefficient_microvolt_per_K": {"300 K": [647, 449, 259, 128], "600 K": [770, 572, 376, 196], "900 K": [820, 622, 425, 231]}, "seebeck_coefficient_with_scattering_by_density_of_states_microvolt_per_K": {"300 K": [582, 385, 195, 50], "600 K": [681, 483, 287, 114], "900 K": [745, 547, 350, 166]}, "seebeck_coefficient_by_axis_microvolt_per_K": {"a": {"300 K": [644, 446, 254, 103], "600 K": [744, 546, 350, 166], "900 K": [788, 589, 392, 197]}, "b": {"300 K": [707, 510, 324, 207], "600 K": [849, 651, 452, 251], "900 K": [867, 668, 470, 267]}, "c": {"300 K": [643, 445, 254, 120], "600 K": [761, 563, 367, 187], "900 K": [814, 616, 418, 226]}}, "conductivity_over_relaxation_time_1e18_per_ohm_m_s": {"300 K": [0.017, 0.17, 1.7, 17], "600 K": [0.016, 0.16, 1.6, 16], "900 K": [0.015, 0.14, 1.4, 14]}, "conductivity_over_relaxation_time_by_axis_1e18_per_ohm_m_s": {"a": {"300 K": [0.0065, 0.065, 0.64, 6.0], "600 K": [0.0055, 0.055, 0.55, 4.9], "900 K": [0.0042, 0.042, 0.42, 3.8]}, "b": {"300 K": [0.0034, 0.034, 0.35, 5.9], "600 K": [0.0064, 0.064, 0.65, 8.0], "900 K": [0.0075, 0.075, 0.76, 8.0]}, "c": {"300 K": [0.041, 0.41, 4.1, 39], "600 K": [0.037, 0.37, 3.7, 36], "900 K": [0.032, 0.32, 3.2, 30]}}, "fermi_level_below_the_valence_band_top_eV": {"300 K": [-0.13, -0.07, 0.0, 0.1], "600 K": [-0.32, -0.2, -0.08, 0.07], "900 K": [-0.54, -0.36, -0.18, 0.01]}, "conductivity_mass_in_electron_masses": {"300 K": [1.7, 1.7, 1.7, 1.7], "600 K": [1.7, 1.7, 1.7, 1.7], "900 K": [1.9, 1.9, 2.0, 2.0]}, "seebeck_mass_in_electron_masses": {"300 K": [3.3, 3.3, 3.4, 4.9], "600 K": [4.3, 4.3, 4.3, 4.6], "900 K": [4.2, 4.2, 4.2, 4.2]}, "highest_power_factor_over_relaxation_time_1e10_W_per_m_K2_s": {"300 K": 28, "600 K": 62, "900 K": 74}, "doping_at_that_power_factor_per_cm3": {"300 K": 1e+21, "600 K": 1e+21, "900 K": 1e+21}, "seebeck_coefficient_at_that_power_factor_microvolt_per_K": {"300 K": 128, "600 K": 196, "900 K": 231}, "gap_of_these_bands_eV": 2.94}, "ground_state": {"method": "r²SCAN+rVV10", "program": "dft", "energy_above_hull_meV_per_atom": 0, "magnetic_order": "none"}, "notes_on_the_results": {"notes": ["The bands are r²SCAN's, corrected by a fit to HSE06's own levels at 84 k-points. Near the edges the fit misses a point that is left out of it by about 8 meV, on average.", "The bands have a gap of 2.94 eV, against a gap of 1.96 eV in r²SCAN with spin–orbit coupling.", "Within 0.3 eV of their top, the valence bands have maxima at the zone-boundary point k = (1, 0, 0) (one valley) and at the zone-boundary point k = (0.5, 0.5, 0.5) (2 valleys, shared by 2 bands, 0.13 eV lower). Here k is in the reciprocal axes of the conventional cell. Valleys with a barrier of under 15 meV between them count as one.", "The highest power factor is sought among the dopings of 10¹⁷ to 10²¹ per cm³ that give the coefficient the carriers' own sign, and leave the Fermi level within 0.5 eV of the gap. At 300, 600 and 900 K it is still rising at one of those limits.", "The remaining notes are on the crystal's structure and ground state.", "The crystal's relaxation began in space group Cmc2_1 with 4 atoms in the primitive cell, and ended within 0.03 Å of the higher symmetry of space group Cmcm."]}, "run_times": {"this_property": ["r²SCAN single point, 2 runs (4 atoms): 7 s (96 k-points) and 10 s (336 k-points) on 4 vCPUs (AMD EPYC).", "r²SCAN single point with band energies, 3 runs (4 atoms, 96 k-points): from 7 s (bands at 23 k-points) to 11 s (bands at 123 k-points) on 4 vCPUs (AMD EPYC), summing to 25 s.", "r²SCAN+SOC single point with band energies, 4 runs (4 atoms, 96 k-points): from 7 s (bands at 70 k-points) to 14 s (bands at 282 k-points) on 16 vCPUs (AMD EPYC), summing to 36 s.", "r²SCAN+SOC single point with band energies, 4 runs (4 atoms, 96 k-points): from 12 s (bands at 17 k-points) to 15 s (bands at 16 k-points) on 4 vCPUs, summing to 54 s.", "Gaussian-process model of a hybrid's correction to the bands, 4 runs: 2 to 3 s each on 4 vCPUs (AMD EPYC), summing to 9 s.", "HSE06+SOC single point with band energies, 3 runs (4 atoms, 63 k-points, light settings): from 30 s (bands at 20 k-points) to 37 s (bands at 28 k-points) on 16 vCPUs (AMD EPYC), summing to 98 s.", "BoltzTraP2, band interpolation and Boltzmann transport (4 atoms, 6 bands, 568 irreducible k-points): 30 s on 4 vCPUs (AMD EPYC).", "BoltzTraP2, band interpolation and search for valleys (4 atoms, 6 bands, 568 irreducible k-points): 26 s on 4 vCPUs (AMD EPYC).", "Together these used 46 vCPU-minutes."]}}